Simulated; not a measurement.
{"formula": "RbMo6Se7", "space_group": "R-3", "property": "electric field gradients and quadrupole couplings", "method": {"name": "r²SCAN", "program": "dft", "known_error": "In our tests on 74 crystals, 83 quadrupole couplings of various elements lay typically 10% from the measured ones, and within 25% four times in five, though small ones can be far off."}, "notes": ["The gradients are for atoms at rest. Vzz is the tensor's principal value of largest size. A coupling is the size of eQVzz/h, for the isotope's tabulated quadrupole moment Q (Stone, IAEA, INDC(NDS)-0833, 2021). A site's number counts its element's sites in the structure's order."], "caution": "Some of these results are doubtful; see the notes after them.", "values": {"sites": {"Rb": {"Vzz_1e21_V_per_m2": 1.43, "asymmetry": 0.0, "Vzz_axis": "along c (towards a neighbouring Se)", "isotope": "87Rb", "quadrupole_coupling_size_MHz": 4.61, "highest_NQR_line_MHz": 2.3}, "Mo1": {"Vzz_1e21_V_per_m2": -7.63, "asymmetry": 0.32, "isotope": "95Mo", "quadrupole_coupling_size_MHz": 4.06, "highest_NQR_line_MHz": 1.19}, "Mo2": {"Vzz_1e21_V_per_m2": -4.44, "asymmetry": 0.3, "isotope": "95Mo", "quadrupole_coupling_size_MHz": 2.36, "highest_NQR_line_MHz": 0.697}, "Se1": {"Vzz_1e21_V_per_m2": -0.74, "asymmetry": 0.0}, "Se2": {"Vzz_1e21_V_per_m2": 11.7, "asymmetry": 0.79}, "Se3": {"Vzz_1e21_V_per_m2": -4.01, "asymmetry": 0.81}}}, "structure": {"cell": {"a": 9.706, "c": 24.736}, "sites": [["Rb", "6c", 0, 0, 0.1318], ["Mo", "18f", 0.0132, 0.1642, 0.5444], ["Mo", "18f", 0.019, 0.1642, 0.3623], ["Se", "6c", 0, 0, 0.2805], ["Se", "18f", 0.0059, 0.3746, 0.2964], ["Se", "18f", 0.011, 0.3712, 0.1194]], "relaxed_in": "r²SCAN", "starting_structure": "a measured one from the Crystallography Open Database"}, "ground_state": {"method": "r²SCAN", "program": "dft", "energy_above_hull_meV_per_atom": 9, "magnetic_order": "none"}, "notes_on_the_results": {"notes": ["At Mo1, Mo2, Se1, Se2 and Se3, a coarser mesh of k-points may change the gradient by up to a quarter, or by 0.04 × 10²¹ V/m² where it is small.", "Where the asymmetry is near 1, Vzz's sign and axis say little.", "The remaining notes are on the crystal's structure and ground state.", "The ground state's Fermi level lies about 0.3 eV below a gap of about 1.0 eV, with 4 holes between them for every 28 atoms."]}, "run_times": {"this_property": ["r²SCAN single point with electric field gradients, 2 runs (28 atoms): 23 s (98 k-points) and 30 s (162 k-points) on 16 vCPUs (AMD EPYC)."]}}